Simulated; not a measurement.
{"formula": "Mg2CdTe3", "space_group": "Cc", "property": "point defect", "of": {"defect": "Cd vacancy"}, "method": {"name": "r²SCAN+rVV10 supercell at one k-point, searched from several starting structures in PBEsol, corrected for its size, and set against HSE06's band edges", "program": "VASP 6.6.1, with our DFT code for the band edges and the permittivity, and pydefect 0.10.1 for the correction", "known_error": "This sort of defect wasn't checked systematically, but donors' levels deeper than 0.1 eV were 0.4 eV from measured ones on average, and anion vacancies' 0.6 eV, and localised holes were up to 0.8 eV too deep; formation energies were 0.5 eV off for Schottky and Frenkel pairs, nearly all in halides, and a like calculation of neutral oxygen vacancies was 0.8 eV off."}, "notes": ["Charges from +4 to −2 were calculated, in a supercell of 48 atoms whose images lie 12.1 Å apart. There, at one mean-value k-point, away from Γ, VASP relaxed 53 defect structures with PBEsol, and then, with r²SCAN+rVV10, the best at each charge that the defect held. A relaxation stops, often at its first step in the second functional, once it is predicted to gain under 4 meV more in the first or 8 meV in the second, and that gain is counted. One that runs out of steps may have up to 50 meV left. The size correction (after Kumagai and Oba) uses a static permittivity of 8.1 to 8.2 by axis.", "At a charge of 0 or above, the vacancy's holes can bond the anions around it in many ways. So further starting structures brought those anions together, or moved one towards the empty site. The most promising new structures, if any, were also relaxed in r²SCAN+rVV10, and count where it finds them clearly lower. A still lower one isn't ruled out.", "The remaining notes are on the crystal's structure and ground state.", "The gap in r²SCAN+rVV10 is typically 20 to 30% too narrow, by our tests.", "With spin–orbit coupling a gap in r²SCAN+rVV10 is usually too narrow, so it needn't be nearer the real one than the gap without."], "caution": "Some of these results are doubtful; see the notes after them.", "values": {"host_band_gap_eV": 2.71, "stable_charges": [2, -1, -2], "transition_levels": [{"charges": "+2/-1", "above_valence_band_eV": null, "below_conduction_band_eV": null}, {"charges": "-1/-2", "above_valence_band_eV": 1.36, "below_conduction_band_eV": 1.35, "kind": "hole localised at the defect"}], "formation_energy_with_fermi_level_at_valence_band_top_eV": {"+2": 1.47, "0": 2.5, "-1": 2.81, "-2": 4.17}, "formation_energy_with_fermi_level_in_mid_gap_eV": 1.46, "growth_for_these_energies": {"favours_the_defect": "most", "chemical_potentials_from_elements_at_0_K_eV": {"Cd": -0.94}, "in_equilibrium_with": ["solid CdTe from the Materials Project", "solid MgTe from the Materials Project", "solid MgTe₂ from the Materials Project"]}, "opposite_growth": {"chemical_potentials_from_elements_at_0_K_eV": {"Cd": 0.0}, "in_equilibrium_with": ["elemental Cd"], "adds_to_formation_energy_eV": 0.95}, "unpaired_electrons": {"+2": 0, "-1": 1, "-2": 0}, "capture_of_a_carrier": {"charge_before": -1, "captures": "electron", "zero_phonon_line_eV": 1.35, "relaxation_energy_eV": 0.39, "mean_phonon_energy_meV": 20, "huang_rhys_factor": 19.7, "classical_barrier_to_nonradiative_capture_eV": 0.58, "emission_peak_if_radiative_eV": 0.96, "emission_width_at_300_K_eV": 0.34}}, "structure": {"cell": {"a": 7.914, "b": 13.713, "c": 7.921, "beta": 109.45}, "sites": [["Mg", "4a", 0, 0.0831, 0], ["Mg", "4a", 0.0017, 0.2495, 0.5001], ["Cd", "4a", 0.0016, 0.4161, 1.0007], ["Te", "4a", 0.3733, 0.0853, 0.122], ["Te", "4a", 0.3748, 0.2524, 0.6272], ["Te", "4a", 0.3806, 0.4166, 0.1272]], "relaxed_in": "r²SCAN+rVV10", "starting_structure": "a calculated one from the Alexandria database"}, "ground_state": {"method": "r²SCAN+rVV10", "program": "our DFT code", "energy_above_hull_meV_per_atom": 2, "magnetic_order": "none"}, "notes_on_the_results": {"notes": ["Aligned by the mean electrostatic potential, HSE06's valence-band top lies 0.26 eV below r²SCAN+rVV10's, and its conduction-band bottom 0.06 eV above r²SCAN+rVV10's, whose gap is 2.39 eV with the supercell's settings. These values leave out spin–orbit coupling, which narrows the ground state's gap by 0.26 eV. Unless it is said below, a deep level stays put while those edges move, so its depth changes by that edge's shift.", "The level (+2/−1) isn't settled, since if the localised hole comes out too deep, it comes out too near the valence band. The crossing (+2/−2) doesn't depend on that, and lies 0.68 eV above the valence-band top. At the level (−1/−2) the hole is localised on a single Te (one with 1 Cd and 2 Mg neighbours). Its energy is taken from the orbital that it empties, in the distorted cell with that orbital filled, since r²SCAN would spread it out, and moves with the valence-band top from r²SCAN to HSE06.", "At a charge of −2, its 4 nearest Te (at first 2.83 Å away) move about 0.25 Å inwards. At a charge of +2, one Te atom nearby moves 3.5 Å, into the empty site, and then has 3 Te at 2.94 Å. At a charge of −1 the defect has the localised hole. 68% of its orbital is on one Te. The Te's 2 bonds to Mg, of 2.73 Å, lengthen by 0.09 Å, and its bond to Cd, of 2.78 Å, lengthens by 0.09 Å. The Te moves 0.42 Å relative to those neighbours.", "At a charge of 0 it or the atoms near it can rearrange, but the best such structure that was found misses being stable by 0.14 eV where it comes nearest: one Te atom nearby moves 1.2 Å towards the site, and then has 1 Te at 2.87 Å and 2 Mg at 2.90 to 2.92 Å, while one other Te atom moves 0.7 Å.", "These energies put the crystal 2 meV per atom above its competing phases of other formulas, which is within the functional's error, so it is taken as level with them, which narrows the chemical potentials' range or fixes them.", "At a charge of −1 the defect can capture an electron from the conduction-band bottom, which frees 1.35 eV. The atoms then move, by 6.3 amu^½ Å in mass-weighted distance, and give 0.39 eV to phonons, so the emission peaks at 0.96 eV. Of that relaxation, 0.08 eV is the correction for the cell's size, mostly for the ions' polarisation beyond it. The motion and its forces are only those within the cell. By the forces that set off that motion, the phonons' mean energy is 20 meV, and so the Huang–Rhys factor is 20. That makes the band 0.21 eV wide at half its height in the cold, and 0.34 eV at 300 K. The two states' parabolas cross 0.58 eV up, which is the classical barrier to capture without light. Any error in HSE06's gap passes into these energies. Stiff modes rule the phonons' mean energy, so the Huang–Rhys factor is a lower bound. In our tests in GaN, this method's emission peaks were 0.15 to 0.9 eV too low.", "These numbers aren't settled, and are only for information. Counted from the valence-band top, the runs put the level (+2/−1) at 0.45 eV.", "With the Fermi level less than 0.62 eV below the conduction-band bottom its energy is below zero, so it would form until it had pushed the Fermi level back.", "At a charge of +2 it has in effect become Te on Cd's site beside a vacancy of Te. No barrier to that change was calculated, so a plain vacancy may persist, with other levels. Only the nearest neighbours are listed, so longer bonds may be left out. HSE06 often makes so wide a gap too narrow, by a few tenths of an eV or, in the widest, by over 2 eV, so levels may lie further from one edge or both than is given, and one just inside the true gap may be missed. The edges' error also passes into the formation energies of charged states, and of those with a shallow or localised carrier."]}, "run_times": {"this_property": ["Our DFT code, r²SCAN single point, 2 runs (12 atoms): 36 s (3×3×3 k-mesh) and 56 s (96 k-points) on 4 vCPUs (Intel Xeon Platinum 8488C).", "Our DFT code, r²SCAN single point with band energies, 3 runs (12 atoms): from 12 s (3×3×3 k-mesh, bands at 5 k-points) to 37 s (3×3×3 k-mesh, bands at 80 k-points) on 4 vCPUs (AMD EPYC), summing to 81 s.", "Our DFT code, HSE06 single point with band energies (12 atoms, 3×3×3 k-mesh, bands at 1 k-point): 86 s on 16 vCPUs (AMD EPYC).", "Our DFT code, r²SCAN DFPT Γ-point phonons, permittivity and Born charges with their ground state (12 atoms, 36 k-points, further k-points of its own for the field's response): 77 s on 16 vCPUs (AMD EPYC).", "pydefect, finite-size charge corrections, 53 runs: 2 to 4 s each on 4 vCPUs (AMD EPYC), summing to 2.5 min.", "Its runs, timed or not, include those on the perfect crystal, and any on an element, but not those behind its hull of competing phases."]}}